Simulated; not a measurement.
{"formula": "MoNiGa", "space_group": "Imma", "property": "orbital make-up of the electronic states", "method": {"name": "r²SCAN, with Löwdin's projections of the states", "program": "our DFT code", "known_error": "In our tests on 61 crystals, our DFT code and VASP agreed within 0.05 eV on a centre and 1 point on a share nine times in ten, but another choice of orbitals often changes a share by 10 to 60% of itself, and typically moves a centre by 0.1 eV, or by 0.3 for an early metal's d and 0.7 for a metal's p."}, "notes": ["Our DFT code projects the states on free atoms' orbitals, made orthogonal by Löwdin's method, and our own script averages over energy, so counts and shares are approximate.", "A shell's centre is the mean energy of the middle 80% of its filled states, over all its element's atoms, and its marks are the means around their 10% and 90% points. Its count includes its share of the bonds, so a formally empty shell has one too.", "Energies are from the Fermi level, and states are counted down to −12 eV, or −17 for Mo 4d, Ga 4s and Ga 4p. A shell may have gaps between its marks, so its centre is a mean and needn't be a level. Weight in a distant band can pull a mark far out, and the centre too.", "Densities of states are of both spins, and are converged to about 5%, except beside narrow peaks and in dips. Those at the Fermi level are averaged over about 0.1 eV, so beside a steep edge they take in its tail.", "The rest of the states lies in shells that aren't named, such as most elements' outer s, or in no orbital, as between the atoms. Most metals' empty p shells aren't projected on, so their neighbours' counts and shares take in part of that weight."], "structure": {"cell": {"a": 4.757, "b": 4.885, "c": 6.685}, "sites": [["Mo", "4e", 0, 0.25, 0.6276], ["Ni", "4c", 0.25, 0.25, 0.25], ["Ga", "4a", 0, 0, 0]], "relaxed_in": "r²SCAN", "starting_structure": "a calculated one from the Alexandria database"}, "values": {"filled_shells": {"Mo 4d": {"electrons_per_atom": 5.3, "centre_eV": -2.4, "lower_mark_eV": -5.2, "upper_mark_eV": -0.6}, "Ni 3d": {"electrons_per_atom": 8.8, "centre_eV": -2.25, "lower_mark_eV": -3.9, "upper_mark_eV": -0.8}, "Ga 4s": {"electrons_per_atom": 1.0, "centre_eV": -8.05, "lower_mark_eV": -10.5, "upper_mark_eV": -3.3}, "Ga 4p": {"electrons_per_atom": 2.4, "centre_eV": -4.28, "lower_mark_eV": -8.2, "upper_mark_eV": -1.4}}, "states_at_the_fermi_level_per_eV_per_atom": 0.55, "mean_states_per_eV_per_atom_in_ranges_from_the_fermi_level": {"−1.5 to 0 eV": 1.07, "−0.3 to 0 eV": 0.54, "0 to 0.3 eV": 0.53, "0 to 1.5 eV": 0.59}, "shares_at_the_fermi_level_percent": {"Mo 4d": 46, "Ni 3d": 42, "Ga 4p": 8, "Ga 4s": 1, "the rest": 3}, "states_at_the_fermi_level_per_eV_per_atom_of_its_element": {"Mo 4d": 0.76, "Ni 3d": 0.68, "Ga 4s": 0.018, "Ga 4p": 0.13}}, "ground_state": {"method": "r²SCAN", "program": "our DFT code", "energy_above_hull_meV_per_atom": 45, "magnetic_order": "none"}, "notes_on_the_results": {"notes": ["Within 1.5 eV of the Fermi level the density of states, per eV and atom and averaged over about 0.1 eV, is highest (1.85) at −1.10 eV. Within 1.5 eV of the Fermi level it is lowest (0.45) at +0.60 eV."]}, "run_times": {"this_property": ["Our DFT code, r²SCAN single point with density of states (6 atoms, 9×9×9 k-mesh, 17×17×17 k-mesh for the density of states): 16 s on 16 vCPUs (AMD EPYC)."]}}